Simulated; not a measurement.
{"formula": "MnSb2O6", "space_group": "P-31m", "property": "electric field gradients and quadrupole couplings", "method": {"name": "r²SCAN+U (U = 1.7 eV on Mn)", "program": "dft", "known_error": "In our tests on 74 crystals, none a known magnet or with a U, 83 quadrupole couplings lay typically 10% from the measured ones, but small ones can be far off, and in four salts with nearly degenerate d orbitals Fe's Mössbauer splittings were mostly 1.6 to 3 times too large."}, "notes": ["The gradients are for atoms at rest. Vzz is the tensor's principal value of largest size. A coupling is the size of eQVzz/h, for the isotope's tabulated quadrupole moment Q (Stone, IAEA, INDC(NDS)-0833, 2021).", "Spin–orbit coupling is left out, which can move the gradients at and beside Sb. In our tests it moved some heavy elements' by next to nothing, and Bi's in Bi₂Se₃ by over half.", "The gradients are those of the magnetic state, whose order, uneven filling of the orbitals or slight distortion can give a site a gradient or an asymmetry that the structure's symmetry forbids. Where it makes a site's atoms differ, the largest is given. An NQR line leaves out the hyperfine field of that order, which would split it.", "The remaining notes are on the crystal's structure and ground state.", "A real form can lie above another if it is made at high pressure or temperature. DFT can also misrank two forms, as r²SCAN puts rutile above anatase, and hcp Co above bcc.", "In our tests on oxides of divalent Mn or Ni, the gap in r²SCAN with a U was mostly too narrow, by up to 1.8 eV.", "r²SCAN+U can choose the wrong magnetic order, or give one to a crystal that really has none."], "caution": "The crystal's structure or ground state is in some doubt; see the notes after the results.", "structure": {"cell": {"a": 5.219, "c": 4.66}, "sites": [["Mn", "1a", 0, 0, 0], ["Sb", "2d", "1/3", "2/3", 0.5], ["O", "6k", 0.3576, 0, 0.2698]], "relaxed_in": "r²SCAN+U (U = 1.7 eV on Mn)", "starting_structure": "a measured one from the Crystallography Open Database"}, "values": {"sites": {"Mn": {"Vzz_1e21_V_per_m2": -0.084, "asymmetry": 0.0, "isotope": "55Mn", "quadrupole_coupling_size_MHz": 0.67, "highest_NQR_line_MHz": 0.201}, "Sb": {"Vzz_1e21_V_per_m2": 5.92, "asymmetry": 0.0, "Vzz_axis": "along c", "isotope": "121Sb", "quadrupole_coupling_size_MHz": 77.8, "highest_NQR_line_MHz": 23.3}, "O": {"Vzz_1e21_V_per_m2": -10.7, "asymmetry": 0.45, "isotope": "17O", "quadrupole_coupling_size_MHz": 6.59, "highest_NQR_line_MHz": 1.91}}}, "ground_state": {"method": "r²SCAN+U", "program": "dft", "energy_above_hull_meV_per_atom": 27, "magnetic_order": "antiferromagnetic"}, "notes_on_the_results": {"notes": ["By Löwdin's projections, Sb's p orbital along the axis of Vzz holds 0.58 electrons, and the two across it 0.59 each on average. These counts move charge from anions to cations, so they compare only between sites with like neighbours, and to about 0.03 electron. So small an imbalance says little about the gradient.", "The remaining notes are on the crystal's structure and ground state.", "The crystal lies 27 meV per atom above another structure of this formula, a measured one (COD 1530956) in space group P321.", "In rougher runs, whose k-points may differ, another magnetic order has nearly the lowest one's energy, and a gap in r²SCAN+U that is about 0.3 eV narrower."]}, "run_times": {"this_property": ["r²SCAN+U single point with electric field gradients (18 atoms, 196 k-points, spin-polarised): 11 s on 16 vCPUs (AMD EPYC).", "r²SCAN+U single point (18 atoms, 196 k-points, spin-polarised): 6 s on 16 vCPUs (AMD EPYC).", "Together these used 4.5 vCPU-minutes."]}}